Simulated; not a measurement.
{"series": "decomposition of an adsorbed fragment, as the crystal changes (reaction: SnH₂* → SnH* + H*; face: (001)-2×1; cover of the other sites: none; strain: that of growth on Si; bridging the two atoms of one dimer (Si and Si))", "what_changes": "the crystal", "about": "These values are gathered from the members' own records, and the series may have further members that aren't given here. A pair of members is compared in the methods that have both. The methods disagree on it if two put it in opposite orders, each by more than any stated margin, and it's otherwise too close to tell if one is within that margin. Signs are counted likewise. A percentage is null where the mean size is within the margin. Agreement between methods doesn't show that they're right.", "quantities": [{"quantity": "the barrier from the lowest earlier minimum on the surface to the saddle, in eV", "methods_and_checks": ["Plane-wave PAW DFT on slabs in the DFT code, with no zero-point terms. A learned potential proposed the structures, r²SCAN+rVV10 converged them, and any other method is a single point on those. This sort of step missed our check against measurements. Against a barrier that we estimated from the measured lifetime of SiH₃ on Si(001) and an assumed prefactor, with zero-point terms added and the lowest of our mechanisms, r²SCAN+rVV10 was 0.34 eV too low (36% of its size). On the same structures the error was 0.34 eV (37%) in HSE06-D3(BJ), 0.53 eV (56%) in rev-vdW-DF2, 0.40 eV (43%) in RPBE. RPBE has no dispersion term, so can put a state that dispersion binds, as it does a large adsorbed molecule, far too high. The methods' agreement is therefore also counted without it."], "members": [{"member": "Si", "note": "Its own record lists a doubt.", "r²SCAN+rVV10": 0.52, "HSE06-D3(BJ)": 0.63, "rev-vdW-DF2": 0.45, "RPBE": 0.51}, {"member": "Si₀.₅Ge₀.₅", "note": "Its own record lists a doubt. ", "r²SCAN+rVV10": 0.46, "HSE06-D3(BJ)": 0.54, "rev-vdW-DF2": 0.31, "RPBE": 0.4}], "agreement": {"margin": 0.03, "all methods but RPBE": {"on_each_member's_sign": {"agree": 2, "disagree": 0}, "on_each_pair's_order": {"agree": 1, "disagree": 0}}, "all methods": {"on_each_member's_sign": {"agree": 2, "disagree": 0}, "on_each_pair's_order": {"agree": 1, "disagree": 0}}, "HSE06-D3(BJ) against r²SCAN+rVV10": {"on_each_member's_sign": {"agree": 2, "disagree": 0}, "on_each_pair's_order": {"agree": 1, "disagree": 0}, "mean_difference": 0.095, "mean_absolute_difference_as_percent_of_the_mean_size": 19.4, "mean_absolute_difference_in_changes_between_members_as_percent_of_their_mean_size": 50.0}, "rev-vdW-DF2 against r²SCAN+rVV10": {"on_each_member's_sign": {"agree": 2, "disagree": 0}, "on_each_pair's_order": {"agree": 1, "disagree": 0}, "mean_difference": -0.11, "mean_absolute_difference_as_percent_of_the_mean_size": 22.4, "mean_absolute_difference_in_changes_between_members_as_percent_of_their_mean_size": 133.3}, "RPBE against r²SCAN+rVV10": {"on_each_member's_sign": {"agree": 2, "disagree": 0}, "on_each_pair's_order": {"agree": 1, "disagree": 0}, "mean_difference": -0.035, "mean_absolute_difference_as_percent_of_the_mean_size": 7.1, "mean_absolute_difference_in_changes_between_members_as_percent_of_their_mean_size": 83.3}}}, {"quantity": "the largest rise on the whole way from the reactants to the products, any desorption included, in eV", "methods_and_checks": ["Plane-wave PAW DFT on slabs in the DFT code, with no zero-point terms. A learned potential proposed the structures, r²SCAN+rVV10 converged them, and any other method is a single point on those. This sort of step missed our check against measurements. Against a barrier that we estimated from the measured lifetime of SiH₃ on Si(001) and an assumed prefactor, with zero-point terms added and the lowest of our mechanisms, r²SCAN+rVV10 was 0.34 eV too low (36% of its size). On the same structures the error was 0.34 eV (37%) in HSE06-D3(BJ), 0.53 eV (56%) in rev-vdW-DF2, 0.40 eV (43%) in RPBE. RPBE has no dispersion term, so can put a state that dispersion binds, as it does a large adsorbed molecule, far too high. The methods' agreement is therefore also counted without it."], "members": [{"member": "Si", "note": "Its own record lists a doubt.", "r²SCAN+rVV10": 0.52, "HSE06-D3(BJ)": 0.63, "rev-vdW-DF2": 0.45, "RPBE": 0.51}, {"member": "Si₀.₅Ge₀.₅", "note": "Its own record lists a doubt. ", "r²SCAN+rVV10": 0.46, "HSE06-D3(BJ)": 0.54, "rev-vdW-DF2": 0.31, "RPBE": 0.4}], "agreement": {"margin": 0.03, "all methods but RPBE": {"on_each_member's_sign": {"agree": 2, "disagree": 0}, "on_each_pair's_order": {"agree": 1, "disagree": 0}}, "all methods": {"on_each_member's_sign": {"agree": 2, "disagree": 0}, "on_each_pair's_order": {"agree": 1, "disagree": 0}}, "HSE06-D3(BJ) against r²SCAN+rVV10": {"on_each_member's_sign": {"agree": 2, "disagree": 0}, "on_each_pair's_order": {"agree": 1, "disagree": 0}, "mean_difference": 0.095, "mean_absolute_difference_as_percent_of_the_mean_size": 19.4, "mean_absolute_difference_in_changes_between_members_as_percent_of_their_mean_size": 50.0}, "rev-vdW-DF2 against r²SCAN+rVV10": {"on_each_member's_sign": {"agree": 2, "disagree": 0}, "on_each_pair's_order": {"agree": 1, "disagree": 0}, "mean_difference": -0.11, "mean_absolute_difference_as_percent_of_the_mean_size": 22.4, "mean_absolute_difference_in_changes_between_members_as_percent_of_their_mean_size": 133.3}, "RPBE against r²SCAN+rVV10": {"on_each_member's_sign": {"agree": 2, "disagree": 0}, "on_each_pair's_order": {"agree": 1, "disagree": 0}, "mean_difference": -0.035, "mean_absolute_difference_as_percent_of_the_mean_size": 7.1, "mean_absolute_difference_in_changes_between_members_as_percent_of_their_mean_size": 83.3}}}, {"quantity": "the reaction energy, in eV", "methods_and_checks": ["Plane-wave PAW DFT on slabs in the DFT code, with no zero-point terms. A learned potential proposed the structures, r²SCAN+rVV10 converged them, and any other method is a single point on those. This sort of step missed our check against measurements. Against a barrier that we estimated from the measured lifetime of SiH₃ on Si(001) and an assumed prefactor, with zero-point terms added and the lowest of our mechanisms, r²SCAN+rVV10 was 0.34 eV too low (36% of its size). On the same structures the error was 0.34 eV (37%) in HSE06-D3(BJ), 0.53 eV (56%) in rev-vdW-DF2, 0.40 eV (43%) in RPBE. RPBE has no dispersion term, so can put a state that dispersion binds, as it does a large adsorbed molecule, far too high. The methods' agreement is therefore also counted without it."], "members": [{"member": "Si", "note": "Its own record lists a doubt.", "r²SCAN+rVV10": -0.69, "HSE06-D3(BJ)": -0.57, "rev-vdW-DF2": -0.63, "RPBE": -0.57}, {"member": "Si₀.₅Ge₀.₅", "note": "Its own record lists a doubt.", "r²SCAN+rVV10": -0.72, "HSE06-D3(BJ)": -0.59, "rev-vdW-DF2": -0.73, "RPBE": -0.67}], "agreement": {"margin": 0.03, "all methods but RPBE": {"on_each_member's_sign": {"agree": 2, "disagree": 0}, "on_each_pair's_order": {"agree": 0, "disagree": 0, "too_close_to_tell": 1}}, "all methods": {"on_each_member's_sign": {"agree": 2, "disagree": 0}, "on_each_pair's_order": {"agree": 0, "disagree": 0, "too_close_to_tell": 1}}, "HSE06-D3(BJ) against r²SCAN+rVV10": {"on_each_member's_sign": {"agree": 2, "disagree": 0}, "on_each_pair's_order": {"agree": 0, "disagree": 0, "too_close_to_tell": 1}, "mean_difference": 0.125, "mean_absolute_difference_as_percent_of_the_mean_size": 17.7, "mean_absolute_difference_in_changes_between_members_as_percent_of_their_mean_size": 33.3}, "rev-vdW-DF2 against r²SCAN+rVV10": {"on_each_member's_sign": {"agree": 2, "disagree": 0}, "on_each_pair's_order": {"agree": 0, "disagree": 0, "too_close_to_tell": 1}, "mean_difference": 0.025, "mean_absolute_difference_as_percent_of_the_mean_size": 5.0, "mean_absolute_difference_in_changes_between_members_as_percent_of_their_mean_size": 233.3}, "RPBE against r²SCAN+rVV10": {"on_each_member's_sign": {"agree": 2, "disagree": 0}, "on_each_pair's_order": {"agree": 0, "disagree": 0, "too_close_to_tell": 1}, "mean_difference": 0.085, "mean_absolute_difference_as_percent_of_the_mean_size": 12.1, "mean_absolute_difference_in_changes_between_members_as_percent_of_their_mean_size": 233.3}}}]}